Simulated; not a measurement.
{"formula": "NaCaAlF6·H2O", "space_group": "C2/c", "property": "band gap", "method": {"name": "HSE06, without phonons or spin–orbit coupling, but for the values that name the coupling", "program": "dft"}, "values": {"band_gap_eV": 9.08, "gap_type": "direct", "valence_top_at": "Γ", "conduction_bottom_at": "Γ", "least_direct_gap_eV": 9.08, "band_gap_with_spin_orbit_eV": 9.08}, "structure": {"cell": {"a": 12.086, "b": 10.375, "c": 9.834, "beta": 127.49}, "sites": [["Na", "8f", 0.1151, 0.1205, 0.4932], ["Ca", "4e", 0, 0.4232, 0.25], ["Ca", "4e", 0, 0.8168, 0.25], ["Al", "8f", 0.2225, 0.1238, 0.2555], ["O", "8f", 0.1098, 0.3766, 0.9296], ["H", "8f", 0.1231, 0.3913, 0.0365], ["H", "8f", 0.2028, 0.3836, 0.9597], ["F", "8f", 0.0879, 0.2403, 0.1978], ["F", "8f", 0.1023, 0.0013, 0.2235], ["F", "8f", 0.149, 0.1074, 0.0291], ["F", "8f", 0.1547, 0.499, 0.203], ["F", "8f", 0.1628, 0.2508, 0.7157], ["F", "8f", 0.2002, 0.3651, 0.5197]], "relaxed_in": "r²SCAN", "starting_structure": "a calculated one from the Materials Project"}, "ground_state": {"method": "r²SCAN", "program": "dft", "energy_above_hull_meV_per_atom": 0, "band_gap_eV": 7.76, "magnetic_order": "none"}, "notes_on_the_results": {"notes": ["Spin–orbit coupling doesn't change the gap in r²SCAN on this structure, and so is taken not to change HSE06's."], "on_the_method": {"known_error": "In our tests on 19 crystals other than halides to which it gave over 6 eV, HSE06 missed the measured gap, mostly an edge of absorption, by 0.65 eV on average, and was usually too narrow."}}, "run_times": {"this_property": ["HSE06 single point with band energies (48 atoms, 12 k-points, bands at 3 k-points): 32 s on 16 vCPUs (AMD EPYC).", "r²SCAN+SOC single point with band energies (48 atoms, 24 k-points, with a search for the band edges over many further k-points): 84 s on 16 vCPUs (Intel Xeon).", "Together these used 31 vCPU-minutes.", "Of these, the runs added for a study of the band edges with spin–orbit coupling (methods run: r²SCAN+SOC) used 22 vCPU-minutes.", "A calculation may also rest on runs that weren't added for it."]}}